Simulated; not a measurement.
{"formula": "Rb10Au4O3", "space_group": "I4/mmm", "property": "electric field gradients and quadrupole couplings", "method": {"name": "r²SCAN", "program": "dft", "known_error": "These runs use's own PAW data, which differ from the ground state's."}, "notes": ["The gradients are for atoms at rest. Vzz is the tensor's principal value of largest size. A coupling is the size of eQVzz/h, for the isotope's tabulated quadrupole moment Q (Stone, IAEA, INDC(NDS)-0833, 2021). A site's number counts its element's sites in the structure's order.", "Spin–orbit coupling is left out, which can move the gradients at and beside Au. In our tests it moved some heavy elements' by next to nothing, and Bi's in Bi₂Se₃ by over half.", "The remaining notes are on the crystal's structure and ground state.", "In an intermetallic compound, boride, carbide or silicide of a transition metal, the gap in r²SCAN can be too wide as well as too narrow."], "values": {"sites": {"Rb1": {"Vzz_1e21_V_per_m2": -18.9, "asymmetry": 0.02, "isotope": "87Rb", "quadrupole_coupling_size_MHz": 61.0, "highest_NQR_line_MHz": 30.5}, "Rb2": {"Vzz_1e21_V_per_m2": -18.4, "asymmetry": 0.0, "isotope": "87Rb", "quadrupole_coupling_size_MHz": 59.5, "highest_NQR_line_MHz": 29.7}, "Rb3": {"Vzz_1e21_V_per_m2": -9.8, "asymmetry": 0.0, "isotope": "87Rb", "quadrupole_coupling_size_MHz": 31.6, "highest_NQR_line_MHz": 15.8}, "Rb4": {"Vzz_1e21_V_per_m2": -18.1, "asymmetry": 0.08, "isotope": "87Rb", "quadrupole_coupling_size_MHz": 58.5, "highest_NQR_line_MHz": 29.3}, "Au1": {"Vzz_1e21_V_per_m2": -0.35, "asymmetry": 0.0, "Vzz_axis": "along c (towards a neighbouring Rb)", "isotope": "197Au", "quadrupole_coupling_size_MHz": 4.66, "highest_NQR_line_MHz": 2.33}, "Au2": {"Vzz_1e21_V_per_m2": -0.68, "asymmetry": 0.0, "Vzz_axis": "along c", "isotope": "197Au", "quadrupole_coupling_size_MHz": 9.02, "highest_NQR_line_MHz": 4.51}, "O1": {"Vzz_1e21_V_per_m2": 0.24, "asymmetry": 0.0, "isotope": "17O", "quadrupole_coupling_size_MHz": 0.149, "highest_NQR_line_MHz": 0.045}, "O2": {"Vzz_1e21_V_per_m2": 0.68, "asymmetry": 0.0, "isotope": "17O", "quadrupole_coupling_size_MHz": 0.424, "highest_NQR_line_MHz": 0.127}}}, "structure": {"cell": {"a": 5.502, "c": 39.111}, "sites": [["Rb", "4c", 0, 0.5, 0], ["Rb", "4e", 0, 0, 0.0704], ["Rb", "4e", 0, 0, 0.2094], ["Rb", "8g", 0, 0.5, 0.1391], ["Au", "4e", 0, 0, 0.2997], ["Au", "4e", 0, 0, 0.4313], ["O", "2a", 0, 0, 0], ["O", "4e", 0, 0, 0.1418]], "relaxed_in": "r²SCAN", "starting_structure": "a calculated one from the Alexandria database"}, "ground_state": {"method": "r²SCAN", "program": "dft", "energy_above_hull_meV_per_atom": 19, "magnetic_order": "none"}, "notes_on_the_results": {"notes": ["By Löwdin's projections in the DFT code, Au1's d orbitals hold 9.96 electrons, and dxy + dx²−y² − (dxz + dyz)/2 − dz² is 0.00, with z along the axis of Vzz; Au2's d orbitals hold 9.96 electrons, and dxy + dx²−y² − (dxz + dyz)/2 − dz² is 0.00, with z along the axis of Vzz. These counts move charge from anions to cations, so they compare only between sites with like neighbours, and to about 0.03 electron. A positive imbalance makes Vzz more positive, but uneven p orbitals, which aren't counted, often outweigh it.", "The gradient at Au1 and Au2 is less sure than the known error says. Those of linear gold(I) were 11 to 38% too small, and those of square-planar gold(III) up to 1.9 mm/s off, most of all where the measured one is near zero."]}, "run_times": {"this_property": ["r²SCAN single point with electric field gradients (17 atoms, 81 k-points): 18 s on 4 vCPUs (Intel Xeon).", "r²SCAN single point (17 atoms, 81 k-points): 32 s on 4 vCPUs (Intel Xeon).", "Together these used 3.3 vCPU-minutes."]}}